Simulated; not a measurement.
{"formula": "YSc2As3", "space_group": "Immm", "property": "relaxed structure and formation energy", "method": {"name": "r²SCAN", "program": "dft", "known_error": "On compounds other than oxides and halides in our tests, it missed measured formation enthalpies by 0.06 eV per atom and volumes by 1.6% on average. Its competing phases and elements may have used any of our builds. Put on one zero, their energies agreed within 0.13 meV per atom in nine of ten, but about one magnetic run in fifty ended in another state."}, "notes": ["A learned potential took the relaxation's first steps, and DFT finished it. No distortion of lower symmetry was looked for, except any that an order of spins or orbitals brings, so the crystal may be unstable against one.", "The hull is built from a list of measured and predicted phases of these elements, in the same method. Most of those were relaxed by a learned potential and then loosely by DFT, which in a few left the potential's cell as it was.", "In our tests the cohesive energies of 22 transition metals missed by 0.4 eV per atom on average, and a compound carries its elements' errors in proportion.", "The states at the Fermi level are averaged over about 0.1 eV.", "A label such as As1 counts that element's sites, in the structure's order.", "Our list of phases has no other structure of this formula, so none was compared."], "values": {"formation_energy_eV_per_atom": -1.641, "energy_above_hull_meV_per_atom": 26, "cohesive_energy_eV_per_atom": 5.11, "band_gap_eV": 0.0, "states_at_fermi_level_per_eV_per_atom": 0.1, "unenhanced_sommerfeld_coefficient_mJ_per_K2_per_mol_of_atoms": 0.23, "density_g_per_cm3": 5.09, "volume_Å3_per_atom": 21.96, "magnetic_order": "none", "dimensions_of_bonding": 3, "is_polar": false, "nearest_neighbours_Å": {"Sc–As": 2.74, "Y–As": 2.81}, "neighbours": {"Y": "6 As (2 at 2.81 and 4 at 2.87 Å) [YAs₆ octahedron]", "Sc": "6 As (2 at 2.74, 2 at 2.78 and 2 at 2.81 Å) [ScAs₆ octahedron]", "As1": "4 Sc at 2.78 Å and 2 Y at 2.81 Å", "As2": "4 Sc (2 at 2.74 and 2 at 2.81 Å) and 2 Y at 2.87 Å"}, "shortest_distances_of_other_pairs_Å": {"Sc–Sc": 3.92, "Y–Y": 3.95, "Y–Sc": 3.96}, "lowest_mixture_of_other_formulas": [{"formula": "ScAs", "space_group": "Fm-3m", "share_of_atoms": 0.667, "formation_energy_eV_per_atom": -1.593, "structure_is_from": "the Materials Project"}, {"formula": "YAs", "space_group": "Fm-3m", "share_of_atoms": 0.333, "formation_energy_eV_per_atom": -1.816, "structure_is_from": "the Materials Project"}], "energy_above_that_mixture_meV_per_atom": 26}, "structure": {"cell": {"a": 3.954, "b": 5.619, "c": 11.859}, "sites": [["Y", "2a", 0, 0, 0], ["Sc", "4i", 0, 0, 0.3346], ["As", "2d", 0.5, 0, 0.5], ["As", "4j", 0.5, 0, 0.1749]], "relaxed_in": "r²SCAN", "before_relaxation": {"source": "a calculated one from the Alexandria database", "space_group": "Immm", "cell": {"a": 3.962, "b": 5.63, "c": 11.875}, "sites": [["Y", "2a", 0, 0, 0], ["Sc", "4i", 0, 0, 0.335], ["As", "2d", 0.5, 0, 0.5], ["As", "4j", 0.5, 0, 0.1752]]}}, "notes_on_the_results": {"notes": ["Through its 6 As, Y shares edges with 2 Y and 10 Sc, and corners with 2 Y (Y–As–Y 180°) and 4 Sc. Through its 6 As, Sc shares edges with 5 Y and 7 Sc, and corners with 2 Y and 4 Sc (Sc–As–Sc 175 to 180°).", "The formation energy is relative to hcp Y (ferromagnetic in r²SCAN, unlike the real metal; the moments lower that metal by about 40 meV per Y atom), hcp Sc (ferromagnetic in r²SCAN, unlike the real metal; the moments lower that metal by about 40 meV per Sc atom) and black As (not its usual form).", "No lower state came from starting with parallel spins.", "Its electrons could fill whole bands, but these overlap the next by at least 0.94 eV."]}, "run_times": {"relaxation_and_ground_state": ["The learned potential PET-MAD, first guess at the structure, which DFT may not use (6 atoms): 15 s on 4 vCPUs (Intel Xeon).", "r²SCAN single point, 5 runs (6 atoms): from 5 s (243 k-points, light settings) to 15 s (243 k-points, spin-polarised, light settings) on 4 vCPUs, summing to 42 s.", "r²SCAN relaxation (6 atoms, 320 k-points, 4 steps): 19 s on 4 vCPUs (AMD EPYC).", "r²SCAN single point with band energies (6 atoms, 320 k-points, bands at 249 k-points): 7 s on 16 vCPUs (AMD EPYC).", "Together these used 6.9 vCPU-minutes."]}}